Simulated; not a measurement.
{"property": "core-level binding energies and their shifts (XPS)", "surface": "bare Al(111)", "species": "NH2 (amino radical), adsorbed whole. Its N is bonded to 2 Al of the surface.", "structure_from": "r²SCAN+rVV10 in our DFT code relaxed it, after a search with a learned potential. It's the lowest structure found in which the adsorbate stays whole, and its reactions, which may lead lower, weren't searched for. In that functional it lies at -3.11 eV from the clean slab and the free adsorbate.", "series": ["Core levels after adsorption of NHx on bare Al(111), changing the number of H", "Core levels after adsorption of the radicals CH3, NH2, OH and F on bare Al(111), changing the element", "Core levels after adsorption of NH2 on the close-packed faces of bare metals, changing the metal"], "slab": "The slab was cut from the bulk crystal, with 4 atomic layers. The lowest 2 are held at the bulk's places. Here its cell has 64 Al, N and 2 H in all, on 1.10 nm², which makes 0.91 of the added species per nm².", "definition": "A binding energy is the energy that takes one electron out of that atom's core shell, with the other electrons relaxed and the nuclei held, as in the main line of an X-ray photoelectron spectrum (XPS). It counts from the Fermi level. For a shift from a gas, the clean face's work function is added. A shift is this line less the other, so that a positive one is a higher binding energy. Its initial-state part is the change in the depth of the shell's Kohn–Sham level without a hole, and its final-state part is the rest, which is negative where the hole is better screened. Satellites, multiplets and vibrations are left out.", "method": "Plane-wave PAW DFT in VASP 6.6.1, in r²SCAN, RPBE and PBEsol, all on that one structure, with a cutoff of 450 eV, real-space projectors, Gaussian smearing of 0.15 eV, a Γ-centred 3×3 mesh, and the Coulomb kernel cut off across the vacuum. The PAW files are Al_GW, N_GW and H. Each energy is the difference of two self-consistent total energies, with and without the hole (ΔSCF). The hole is spherical and has no spin, and the rest of the core is frozen. The runs have no spin. The electron goes to the Fermi level. Our own classical correction, for a charge and its mirror image with the calculated dipole, takes out the repulsion of the hole's periodic images. Charges are Bader's, from critic2, and count the hole's own. They're only a rough guide to a shift, since a hole makes its atom's basin swell, and the border between two atoms of one element moves easily. So a species' gain of Bader electrons overstates what the hole draws from the slab, most of all where its atom is bonded to the surface. A bond here is a distance within about 0.4 Å of the sum of two covalent radii.", "scale": "The calculation gives only differences, so each functional is made to match one measured line of each element, which no shift depends on: N 1s at 405.52 eV in NH3 gas (as given by Jana and Herbert, 2023); Al 2p3/2 at 72.7 eV from the Fermi level in aluminium (as given by Preobrajenski et al., 2021).", "known_errors": "Our lab check was on faces of metals, clean and with atoms or small molecules. r²SCAN missed 19 measured shifts of the substrate's own top atoms by 0.07 eV on average, or 20% of their mean size (RPBE by 0.06 eV and PBEsol by 0.06 eV), and by 0.1 at most, and had the right sign in 15 of the 15 of 0.2 eV or more. It missed 34 binding energies by 0.20 eV on average, or 0.05% (RPBE by 0.26 eV and PBEsol by 0.27 eV), and by 0.7 at most. In a change of those from one species or surface to another it missed by 0.29 eV, or 23% of the changes' mean size. That met our own marks. It had no case like this one, with such a species on this sort of substrate, so these values' errors may be larger. On the molecules by which we chose the PAW files, r²SCAN's shifts differed on average from those of all-electron PySCF, whose whole core relaxes, by 0.04 eV for N (1%; 8 molecules; 0.02 eV in the final-state part alone) and 0.15 eV for Al (6%; 6 molecules; 0.09 eV in the final-state part alone). In tests on Al, Cu or Ru, a line moved by 0.02 eV on average and 0.07 at most with the holes twice as far apart, at the same coverage (6 holes, in PBEsol); by 0.01 eV on average and 0.02 at most with a finer k-mesh (6 holes, in PBEsol); by 0.04 eV on average and 0.14 at most with a cutoff of 600 eV and exact projectors (6 holes, in r²SCAN). At the top of a tall species the holes' distance moved one by 0.11 eV. No thicker slab of a metal was tested. No shift of a surface species from a free molecule was checked against measurements, and such a one also has the error of the face's vacuum level. The lines are for this coverage, and include the field of the species in the other cells. In three PBEsol tests outside metals, a quarter of the coverage moved a line by 0.14 to 0.37 eV, or 14 to 27% of the species' change to the vacuum level. A line also depends on its structure: bonds 0.02 Å shorter moved one molecule's Hf 4f by 0.22 eV.", "substrate": {"about": "Its own lines are of a hole in a supercell of 64 atoms of the bulk crystal, at the slab's calculated lattice. The scales' crystals have lattices of their own, so even a pure metal's line can differ a little from the one that sets its scale.", "binding_energy_eV": {"Al 2p3/2": {"r²SCAN": 72.65, "RPBE": 72.64, "PBEsol": 72.64}}, "clean_face's_work_function_eV": {"r²SCAN": 4.07, "RPBE": 3.97, "PBEsol": 4.1}, "work_function_with_the_species_in_r²SCAN_eV": 3.69}, "lines": [{"line": "N 1s", "atom": "N1", "which_is": "N in NH2, bonded to 2 H, and to 2 Al of the surface", "atoms_like_it_with_itself": 1, "bond_lengths_ang": {"H": [1.02, 1.02], "surface Al": [2.0, 2.0]}, "height_over_the_clean_face's_outermost_heavy_atom_ang": 1.7, "binding_energy_eV": {"r²SCAN": 398.77, "RPBE": 398.71, "PBEsol": 398.8}, "shifts": [{"from": "free NH3's N bonded to 3 H", "eV": {"r²SCAN": -2.68, "RPBE": -2.84, "PBEsol": -2.62}, "initial-state_part_in_r²SCAN_eV": 1.46, "final-state_part_in_r²SCAN_eV": -4.14}], "in_r²SCAN": {"bader_charge_without_and_with_the_hole_e": [-1.74, -1.52], "species'_gain_of_bader_electrons_with_the_hole": 0.35, "correction_for_the_hole's_images_already_included_eV": -0.01}}, {"line": "Al 2p3/2", "atom": "Al2", "which_is": "surface Al bonded to 9 Al, and to N of the species", "atoms_like_it_with_itself": 2, "bond_lengths_ang": {"Al": "2.79 to 3.00", "species N": [2.0]}, "height_over_the_clean_face's_outermost_heavy_atom_ang": 0.2, "binding_energy_eV": {"r²SCAN": 73.07, "RPBE": 73.06, "PBEsol": 73.06}, "shifts": [{"from": "the substrate's own line", "eV": {"r²SCAN": 0.42, "RPBE": 0.42, "PBEsol": 0.42}, "initial-state_part_in_r²SCAN_eV": 0.4, "final-state_part_in_r²SCAN_eV": 0.02}], "in_r²SCAN": {"bader_charge_without_and_with_the_hole_e": [0.64, -0.57], "correction_for_the_hole's_images_already_included_eV": 0.0}}], "agreement_of_the_functionals": {"shifts_whose_sign_they_agree_on": 2, "shifts_whose_sign_they_disagree_on": 0, "their_mean_span": "0.11 eV, or 7% of the shifts' mean size"}, "clean_face's_top_atoms'_binding_energies_in_r²SCAN_eV": ["Al bonded to 9 Al, 0.0 Å deep: 72.58", "Al bonded to 12 Al, 2.3 Å deep: 72.63"], "structure": {"about": "In Å, with z along the outward normal. The atoms with lines are numbered, and the rest of the species and the slab's nearest atoms follow.", "cell_ang": [[11.281, 0.0, 0.0], [-5.641, 9.77, 0.0], [0.0, 0.0, 20.0]], "atoms": ["N1 0.00 0.00 0.00", "Al2 1.39 0.07 -1.44", "H 0.00 0.79 0.64", "H 0.00 -0.84 0.57", "Al -1.40 0.07 -1.42", "Al 2.78 2.49 -1.63", "Al 4.20 0.06 -1.57", "Al 2.78 -2.37 -1.61", "Al 0.00 0.83 -3.83", "Al -0.01 -2.55 -1.79", "Al -0.01 2.64 -1.73", "Al 2.80 0.85 -3.93", "Al 1.41 -1.56 -3.95"]}, "run_times": ["the ground state of a slab in VASP, in PBEsol and then RPBE and then r²SCAN (67 atoms): 367 s on 16 vCPUs (AMD EPYC).", "a core hole of a slab in VASP, in PBEsol and then RPBE and then r²SCAN, 2 runs (67 atoms): 306 to 415 s each on 16 vCPUs (AMD EPYC)."]}